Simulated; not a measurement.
{"formula": "BaTi2O5", "space_group": "Pnma", "property": "lattice thermal conductivity", "of": {"temperature_K": 300}, "method": {"name": "the phonons' Boltzmann equation with three-phonon, four-phonon and isotope scattering, and wave-like tunnelling between branches, on forces from r²SCAN", "program": "The DFT code, phono3py 4.13 and FourPhonon 1.3, with our own scripts for the force constants", "known_error": "In our test of r²SCAN near 300 K on 44 crystals that are bonded in three dimensions, it lay typically 13% above single crystals' measured values and 50% above polycrystals', and one in ten was off by a factor of 2."}, "notes": ["The crystal is taken as perfectly ordered, and any mixing of its elements on one kind of site, as in a solid solution, would usually lower the conductivity, and greatly if their masses differ widely.", "The conductivity is a mean over directions, for the perfect lattice as it is at 0 K, whether or not that survives to this temperature.", "The force constants were fitted to the forces in 46 randomly displaced supercells, with Born charges found by perturbation theory with r²SCAN.", "The strongest bonds set the cubic forces' share, which says little of a loosely held atom.", "The carriers' medians are weighted by the heat that each mode carries, and that of the free path needn't be the product of the other two. These medians follow whichever modes still carry the heat, so more scattering can raise them.", "Branches are counted from the lowest at each wavevector.", "The phonons' mesh has 165 wavevectors, and a listed mode's share of the heat is that of all its equivalent wavevectors together. The modes nearest Γ also stand for the longer waves that the mesh misses, so their shares, and those of the lowest frequencies, depend on the mesh.", "Tunnelling between branches is in the conductivity, and is left out of the shares of the heat and of the medians.", "The grains' walls are taken to scatter every phonon. The values by axis within one grain have the bulk crystal's tunnelling.", "An element's sites are numbered in the order in which the structure lists them.", "Wavevectors q are in the reciprocal axes of the conventional cell.", "The remaining notes are on the crystal's structure and ground state.", "In a wide-gap oxide of Ti, V, Nb, Ta, Mo or W, the gap in r²SCAN is typically 0 to 15% below the measured edge of absorption, by our tests."], "structure": {"cell": {"a": 10.304, "b": 3.919, "c": 10.913}, "sites": [["Ba", "4c", 0.05, 0.25, 0.177], ["Ti", "4c", 0.1468, 0.25, 0.5923], ["Ti", "4c", 0.2662, 0.25, 0.8974], ["O", "4c", 0.0996, 0.25, 0.9246], ["O", "4c", 0.1992, 0.25, 0.417], ["O", "4c", 0.2654, 0.25, 0.7201], ["O", "4c", 0.3258, 0.25, 0.0694], ["O", "4c", 0.4893, 0.25, 0.8508]], "relaxed_in": "r²SCAN", "starting_structure": "a calculated one from the Materials Project"}, "values": {"conductivity_W_per_m_K": 3.9, "conductivity_by_axis_W_per_m_K": {"a": 2.7, "b": 5.3, "c": 3.5}, "isotopically_pure_conductivity_W_per_m_K": 3.9, "conductivity_in_100_nm_grains_W_per_m_K": 2.9, "conductivity_by_axis_within_one_100_nm_grain_W_per_m_K": {"a": 1.9, "b": 4.1, "c": 2.6}, "frequency_below_which_heat_is_carried_in_100_nm_grains_cm-1": {"50%": 84, "90%": 371}, "percent_of_heat_by_the_lowest_three_branches_in_100_nm_grains": 42, "lattice_thermal_diffusivity_mm2_per_s": 1.7, "isochoric_heat_capacity_MJ_per_m3_K": 2.3, "heat_carriers": {"median_free_path_nm": 26, "median_speed_km_per_s": 2.9, "median_lifetime_ps": 8.4, "percent_of_heat_capacity_that_carries_half_the_heat": 0.64}, "frequency_below_which_heat_is_carried_cm-1": {"50%": 57, "90%": 323}, "percent_of_heat_by_frequency_cm-1": {"0 to 50": 42, "50 to 100": 25, "100 to 150": 8, "150 to 200": 7, "200 to 250": 3, "250 to 300": 2, "300 to 350": 5, "350 to 400": 2, "400 to 450": 1, "450 to 500": 0, "over 500": 5}, "percent_of_heat_by_branch": {"1": 20, "2": 24, "3": 13, "4": 2, "5": 2, "6": 1, "7 to 96": 39}, "modes_that_carry_the_most_heat": [{"branch": 2, "at": "q = (0, 1/11, 0)", "equivalent_wavevectors": 2, "frequency_cm-1": 31, "speed_km_per_s": 3.8, "lifetime_ps": 46, "percent_of_heat": 3.9}, {"branch": 2, "at": "q = (1/5, 1/11, 0)", "equivalent_wavevectors": 4, "frequency_cm-1": 37, "speed_km_per_s": 3.5, "lifetime_ps": 30, "percent_of_heat": 3.5}, {"branch": 3, "at": "q = (0, 1/11, 0)", "equivalent_wavevectors": 2, "frequency_cm-1": 53, "speed_km_per_s": 6.0, "lifetime_ps": 16, "percent_of_heat": 3.4}, {"branch": 1, "at": "q = (0, 1/11, 0)", "equivalent_wavevectors": 2, "frequency_cm-1": 29, "speed_km_per_s": 3.7, "lifetime_ps": 43, "percent_of_heat": 3.4}, {"branch": 3, "at": "q = (0, 0, 1/3)", "equivalent_wavevectors": 2, "frequency_cm-1": 57, "speed_km_per_s": 4.8, "lifetime_ps": 16, "percent_of_heat": 3.0}, {"branch": 2, "at": "q = (0, 0, 1/3)", "equivalent_wavevectors": 2, "frequency_cm-1": 40, "speed_km_per_s": 3.7, "lifetime_ps": 25, "percent_of_heat": 2.9}, {"branch": 1, "at": "q = (1/5, 0, 0)", "equivalent_wavevectors": 2, "frequency_cm-1": 21, "speed_km_per_s": 3.2, "lifetime_ps": 62, "percent_of_heat": 2.8}, {"branch": 2, "at": "q = (1/5, 0, 0)", "equivalent_wavevectors": 2, "frequency_cm-1": 25, "speed_km_per_s": 3.8, "lifetime_ps": 44, "percent_of_heat": 2.8}], "heat_capacity_weighted_anharmonic_linewidth_percent_of_frequency": 2.5, "cubic_forces_at_classical_thermal_displacements_percent_of_harmonic": 14, "four_phonon_percent_of_heat_carrying_phonons_scattering": 5, "tunnelling_percent_of_conductivity": 14}, "measured": ["Measured on BaTi2O5 (C2): thermal conductivity 0.0302 W/(cm K), or 3.02 W/(m K) (328.3 K).", "Measured on BaTi2O5 (C2): thermal conductivity 0.0302 W/(cm K) (328.3 K)."], "ground_state": {"method": "r²SCAN", "program": "dft", "energy_above_hull_meV_per_atom": 1, "magnetic_order": "none"}, "notes_on_the_results": {"notes": ["The conductivity would be 4% higher without four-phonon scattering, and unchanged in the relaxation-time approximation.", "Our own correction for the longest sound waves, which phono3py's mesh samples poorly, gives 15% of the conductivity.", "Tunnelling isn't calculated again for the mean values without four-phonon scattering, with one isotope of each element and in grains, but is held at 0.52 W/(m K).", "By the fitted force constants, the lowest optical mode at Γ is 69 cm⁻¹, moving the atoms mostly along a, with 82% of its kinetic energy on Ba and 11% on O; and the lowest mode of the waves that double the cell, at q = (1/2, 0, 1/2), is 48 cm⁻¹, with 72% of its kinetic energy on Ba, 15% on Ti (10% on Ti2) and 13% on O.", "A separate calculation of its harmonic spectrum, by frozen waves, found no imaginary mode at its own wavevectors."]}, "run_times": {"this_property": ["Drawing of randomly displaced supercells: 2 s on 4 vCPUs (Intel Xeon).", "r²SCAN single point, 50 runs: from 12 s (96 atoms, 4 k-points) to 75 s (160 atoms, 2×2×2 k-mesh) on 16 vCPUs (AMD EPYC), summing to 20 min.", "r²SCAN DFPT permittivity and Born charges with their ground state (32 atoms, 24 k-points, further k-points of its own for the field's response): 19 s on 16 vCPUs (AMD EPYC).", "phono3py and FourPhonon, phonon Boltzmann transport with three-phonon scattering and randomly sampled four-phonon processes, after a fit of force constants to given forces (32 atoms, 165 three-phonon q-points): 8.2 min on 16 vCPUs (AMD EPYC).", "Together these used 7.6 vCPU-hours."]}}